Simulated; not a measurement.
{"formula": "Hg2OCl", "space_group": "C2/c", "property": "refractive index and optical absorption", "method": {"name": "r²SCAN+rVV10 by independent particles, moved to HSE06's gap, without excitons, local fields, phonons or spin–orbit coupling", "program": "dft", "known_error": "In our tests on 54 crystals with direct gaps over 1.2 eV, it missed the refractive index measured below the gap by 3% on average, while Abbe numbers were about a quarter too high, and absorption near the edge was often only half the measured."}, "notes": ["Local fields would lower the index and the absorption most for light polarised perpendicular to its layers. In our tests on four layered semiconductors, that index less the one within the layers was 0.2 to 0.6 too high, so a large birefringence may be half the real one, and a small one many times too small or of the wrong sign. If p, d or f levels of Hg form a band edge, spin–orbit coupling mixes them, which can brighten a weak or forbidden transition, though not one that parity forbids, and can shrink the spread between polarisations.", "The onsets share the error of HSE06's gap. In our tests on 150 semiconductors to which it gave 1 to 4 eV, HSE06 missed the measured gap by 0.3 eV on average, and was up to about 1 eV too narrow in ionic ones.", "Coordinates of k are in the reciprocal axes of the conventional cell.", "The remaining notes are on the crystal's structure and ground state.", "The gap in r²SCAN+rVV10 is typically 20 to 30% too narrow, by our tests."], "structure": {"cell": {"a": 11.902, "b": 6.576, "c": 9.459, "beta": 106.7}, "sites": [["Hg", "4c", 0.25, 0.25, 0], ["Hg", "4e", 0, 0.6641, 0.25], ["Hg", "8f", 0.0448, 0.22, 0.3921], ["O", "8f", 0.0844, 0.3473, 0.9685], ["Cl", "8f", 0.1867, 0.1458, 0.6381]], "relaxed_in": "r²SCAN+rVV10", "starting_structure": "a calculated one from the Materials Project"}, "values": {"refractive_index_at_long_wavelengths": 2.26, "electronic_permittivity": 5.11, "refractive_index_at_589_nm": 2.4, "refractive_index_at_589_nm_by_polarisation": {"along b": 2.18, "at 11° from a": 2.27, "at 27° from c": 2.71}, "birefringence_at_long_wavelengths": 0.422, "birefringence_at_589_nm": 0.526, "abbe_number": 11, "onset_of_direct_absorption_at_1_per_μm_eV": 3.26, "onset_above_band_gap_eV": 0.37, "onset_of_direct_absorption_at_10_per_μm_eV": 3.4, "direct_absorption_at_589_nm_per_μm": 0, "efficiency_of_an_ideal_solar_cell_0.5_μm_thick_by_direct_absorption_percent": 2.3}, "measured": ["Measured: refractive index 2.64 (terlinguaite, at 589 nm, biaxial crystal)."], "ground_state": {"method": "r²SCAN+rVV10", "program": "dft", "energy_above_hull_meV_per_atom": 52, "magnetic_order": "none"}, "notes_on_the_results": {"notes": ["Every transition is moved up by 0.72 eV, which makes the least direct gap 3.19 eV, as in HSE06. The band gap in HSE06 is 2.88 eV, and without phonons nothing is absorbed between the two.", "The transition across r²SCAN+rVV10's least direct gap, at a point near k = (0.25, 0.05, −0.47), is weak: its Kane energy 2|p|²/m is 0.07 eV, as a mean over polarisations. The first transition at that point whose mean Kane energy is 1 eV or more lies 0.32 eV higher.", "Some polarisation reaches 1 per μm at 3.22 eV, and at 3.38 eV all of them do, a spread of 0.16 eV. The first polarisation lies along b and the last at 5° from a, 90° apart.", "Up to 10 eV, the mean ε₂, smoothed by 0.1 eV, has peaks of 5.7 at 3.7 eV, 5.1 at 5.2 eV, 5.2 at 6.3 eV and 4.3 at 8.7 eV.", "Sunlight (AM1.5G) offers 2.5 mA/cm² above the band gap of 2.88 eV, of which a film 500 nm thick on a mirror, with no reflection at its front, absorbs 1.0 by direct transitions. With only the radiative loss of a perfect absorber with that gap, a film's efficiency would be 2.3%. With so indirect a gap a real film also absorbs with a phonon's help, as silicon does, and could be far more efficient.", "The remaining notes are on the crystal's structure and ground state.", "The crystal lies 52 meV per atom above another structure of this formula, a measured one (COD 9012342) in space group C2/c too but with its atoms arranged differently."]}, "run_times": {"this_property": ["HSE06 single point with band energies (16 atoms, 30 k-points, bands at 7 k-points): 30 s on 16 vCPUs (AMD EPYC).", "r²SCAN+rVV10 single point with independent-particle optics (16 atoms, 64 k-points, 173 bands, k·p interpolation between the k-points): 37 s on 16 vCPUs (AMD EPYC).", "r²SCAN+rVV10 single point with independent-particle optics (16 atoms, 64 k-points, 1 k-point for the optics, 27 empty bands): 18 s on 16 vCPUs (AMD EPYC).", "Together these used 23 vCPU-minutes."]}}